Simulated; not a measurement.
{"formula": "ScMn4Si2", "space_group": "P4_2/mnm", "property": "altermagnetism and spin splitting", "method": {"name": "r²SCAN", "program": "The DFT code and BoltzTraP2 26.3.1", "known_error": "Its classing of a given order agreed with a second analysis for all 137 antiferromagnets in our tests, and r²SCAN overstated the largest splitting by 40% in the one metal that we set against photoemission (Yang et al., arXiv:2405.12575)."}, "notes": ["The remaining notes are on the crystal's structure and ground state.", "r²SCAN can give a metal moments that are too large, or that the real one lacks, and can choose the wrong order.", "r²SCAN's large moments on Mn made several metals' volumes over 5% too large in our tests."], "values": {"is_altermagnet": true, "largest_spin_moment_within_a_sphere_μB": 3.02, "wave_type": "d", "mean_splitting_in_the_top_1_eV_of_filled_states_eV": 0.056, "mean_splitting_in_the_bottom_1_eV_of_empty_states_eV": 0.077, "largest_splitting_in_those_filled_states_eV": 0.447, "largest_spin_polarisation_of_a_current_percent": 38, "is_clearly_below_other_sorts_of_order": null, "best_other_order_less_best_altermagnet_meV_per_magnetic_atom": 6.7}, "structure": {"cell": {"a": 7.275, "c": 3.857}, "sites": [["Sc", "2a", 0, 0, 0], ["Mn", "8i", 0.1519, 0.5938, 0], ["Si", "4f", 0.2904, 0.2904, 0]], "relaxed_in": "r²SCAN", "starting_structure": "a calculated one from the Alexandria database"}, "ground_state": {"method": "r²SCAN", "program": "dft", "energy_above_hull_meV_per_atom": 34, "magnetic_order": "antiferromagnetic"}, "notes_on_the_results": {"notes": ["In the calculated order, spins are parallel out to 2.62 Å, and opposed in all of the Mn–Mn pairs at 2.66 Å and in none at 3.86 Å. The real crystal's pattern can be another.", "It is an altermagnet, of d-wave type. No translation or inversion takes one spin's atoms to the other's, but a fourfold screw rotation does. So the two spins' bands are split, with a sign that changes across two surfaces through Γ. Of the orders that were searched, the best that isn't an altermagnet lies 6.7 meV per Mn higher. An order that alternates from cell to cell is no altermagnet. For each of the 5 distinct ways to double the cell, the one that is most like this order was also run, with no atom moved from this order's own relaxed structure. The lowest of those, which alternates across the (110) planes, lies 19 meV per Mn higher. The energy that is given for the best other order counts the lowest of the doubled cells too.", "The splittings leave out spin–orbit coupling, and are between each band and the same band of the other spin at its k-point. A mean splitting is over a mesh of 1,009 k-points that is skewed to keep off the planes where symmetry allows no splitting. The largest splitting found in the top 1 eV of the filled states is 0.45 eV, between −1.35 and −0.91 eV from the Fermi level, at a point near k = (0.38, 0.37, 0.03). Bands are paired in order of energy, which understates a splitting where they cross. By BoltzTraP2, at 300 K and with one relaxation time for both spins, a current is polarised by up to 38%, one way along [1 1 0] and the other way along [1 −1 0]. Here k is in the reciprocal axes of the conventional cell."]}, "run_times": {"this_property": ["r²SCAN single point with band energies (14 atoms, 448 k-points, bands at 504 k-points, spin-polarised): 52 s on 16 vCPUs (AMD EPYC).", "BoltzTraP2, band interpolation and Boltzmann transport for one spin (14 atoms, 11 bands, 173 irreducible k-points): 2 s on 16 vCPUs (AMD EPYC).", "r²SCAN single point, 6 runs (spin-polarised): from 11 s (14 atoms, 192 k-points) to 58 s (28 atoms, 96 k-points) on 16 vCPUs (AMD EPYC), summing to 3.6 min.", "Together these used 71 vCPU-minutes."]}}